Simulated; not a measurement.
{"formula": "HfPSe", "space_group": "Immm", "property": "optical response and colour of a metal", "method": {"name": "r²SCAN", "program": "dft", "known_error": "In our tests on 21 metals, its reflectance near 633 nm missed the measured one by 4 percentage points in the median, but by 19 to 28 in copper, TiN and AuAl₂, and in an earlier test by 38 in VN."}, "notes": ["The spectrum is that of independent particles, without local fields or spin–orbit coupling. The free electrons' damping isn't calculated, but taken as 0.1 eV. The transitions between bands are smeared by 0.1 eV, and their lifetimes, which would smooth peaks and dips, are left out.", "A reflectance is a flat surface's at normal incidence, and the colour is that of its mirror reflection in daylight. They and ε are means over polarisations. The film is free-standing and has that mean ε, and the sunlight is AM1.5G. The sphere is far smaller than the wavelength, and a value for a range is a mean over photon energy. The dip is the lowest clear local minimum from 390 to 750 nm, and its place is only rough."], "caution": "Some of these results are doubtful; see the notes after them.", "structure": {"cell": {"a": 3.575, "b": 5.009, "c": 12.656}, "sites": [["Hf", "4i", 0, 0, 0.3738], ["P", "4g", 0, 0.2292, 0], ["Se", "4j", 0.5, 0, 0.2118]], "relaxed_in": "r²SCAN", "starting_structure": "a calculated one from the Alexandria database"}, "values": {"unscreened_plasma_energy_of_free_electrons_eV": null, "polarisation_of_plasmon_and_onset": "none, as they are those of the mean ε", "lowest_plasmon_eV": null, "interband_onset_eV": null, "reflectance_percent": {"450 nm": 43, "550 nm": 37, "633 nm": 34, "650 nm": 34}, "permittivity_at_633_nm": {"ε1": 14, "ε2": 5.6}, "dip_in_reflectance": {"wavelength_nm": 740, "reflectance_percent": 32}, "interband_ε2": {"0.5 eV": 27, "0.75 eV": 16, "1 eV": 9.1, "1.25 eV": 6.1, "1.5 eV": 5.2, "2 eV": 5.7, "3 eV": 14, "5 eV": 13}, "colour_CIELAB": {"L*": 67, "a*": -1, "b*": -6, "C*": 6}, "sunlight_absorbed_by_an_opaque_piece_percent": 60, "daylight_through_a_10_nm_film_percent": 38, "width_of_hyperbolic_range_eV": 0.0, "absorption_of_a_small_sphere_in_water_um2_per_um3": {"400 to 700 nm": 6.3, "700 to 1350 nm": 6.4}, "mean_interband_ε2_from_800_to_2500_nm": 11}, "ground_state": {"method": "r²SCAN", "program": "dft", "energy_above_hull_meV_per_atom": 48, "magnetic_order": "none"}, "notes_on_the_results": {"notes": ["In this method it is a semimetal, whose few free carriers depend on how the Fermi level is smeared. Their plasma energy comes out about 1.5 eV (2.3 along a, 0.7 along b and 0.9 along c), which is too rough to count as a value, and the plasmon gets none either.", "Up to 8 eV, the mean ε₂ of the transitions between bands has a local peak of 16 at 4.4 eV. It is already over 1 at 0.3 eV, the lowest energy that is looked at, so no onset is given.", "At 633 nm, by axis, ε is 6.6 + 3.6i along a, 24 + 5.3i along b and 11 + 7.9i along c. Depending on the polarisation, it reflects 23% along a, 45% along b and 35% along c, a contrast of 22 points.", "Between 0.5 and 5 eV, a small sphere of it in water absorbs with its most prominent peak at 1.38 eV, where its cross-section for each volume is 10 μm² per μm³ and ε is −1.9 + 5.3i for the polarisation that absorbs most. By 5 eV that cross-section has risen further, to 33. The sphere's plasmon needs ε₁ near −3.5 and a small ε₂.", "From 5.18 eV to 6.64 eV, ε₁ is negative for one polarisation and positive for another, and that is the widest of several such stretches. But to count as hyperbolic it has to be larger in size than ε₂ in both, and no such range is 0.05 eV wide. Within that stretch it comes nearest at 6.12 eV, where ε is 2.4 + 10i along a, −4.7 + 13i along b and −1.5 + 12i along c."]}, "run_times": {"this_property": ["r²SCAN single point with independent-particle optics (6 atoms, 560 k-points, 140-point k-mesh for the optics, 92 bands, k·p interpolation between the k-points): 57 s on 4 vCPUs (AMD EPYC)."]}}